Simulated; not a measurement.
{"formula": "Mg(NH3)2Br2", "space_group": "Pnma", "property": "electric field gradients and quadrupole couplings", "method": {"name": "r²SCAN+rVV10", "program": "dft", "known_error": "In our tests on 74 crystals, 83 quadrupole couplings of various elements lay typically 10% from the measured ones, and within 25% four times in five, though small ones can be far off."}, "notes": ["The gradients are for atoms at rest. Vzz is the tensor's principal value of largest size. A coupling is the size of eQVzz/h, for the isotope's tabulated quadrupole moment Q (Stone, IAEA, INDC(NDS)-0833, 2021). A site's number counts its element's sites in the structure's order.", "Our tests had no ²H, and no ¹⁴N in a molecule. Where water or a CH₃, NH₃ or NH₄ group turns, a measured coupling is an average, and can be far smaller.", "The remaining notes are on the crystal's structure and ground state.", "The gap in r²SCAN+rVV10 is typically 20 to 30% too narrow, by our tests."], "structure": {"cell": {"a": 5.897, "b": 7.892, "c": 11.794}, "sites": [["Mg", "4c", 0.0018, 0.25, 0.0002], ["N", "4c", 0.2383, 0.25, 0.6236], ["N", "4c", 0.255, 0.25, 0.1291], ["H", "4c", 0.295, 0.25, 0.7051], ["H", "4c", 0.4172, 0.25, 0.0994], ["H", "8d", 0.1333, 0.1477, 0.6168], ["H", "8d", 0.2438, 0.1479, 0.1818], ["Br", "8d", 0.2227, 0.0017, 0.8857]], "relaxed_in": "r²SCAN+rVV10", "starting_structure": "a calculated one from the Materials Project"}, "values": {"sites": {"Mg": {"Vzz_1e21_V_per_m2": -3.72, "asymmetry": 0.04, "isotope": "25Mg", "quadrupole_coupling_size_MHz": 17.9, "highest_NQR_line_MHz": 5.37}, "N1": {"Vzz_1e21_V_per_m2": -6.28, "asymmetry": 0.01, "isotope": "14N", "quadrupole_coupling_size_MHz": 3.1, "highest_NQR_line_MHz": 2.34}, "N2": {"Vzz_1e21_V_per_m2": -6.25, "asymmetry": 0.01, "isotope": "14N", "quadrupole_coupling_size_MHz": 3.09, "highest_NQR_line_MHz": 2.33}, "H1": {"Vzz_1e21_V_per_m2": 3.54, "asymmetry": 0.07, "isotope": "2H", "quadrupole_coupling_size_MHz": 0.245, "highest_NQR_line_MHz": 0.188}, "H2": {"Vzz_1e21_V_per_m2": 3.53, "asymmetry": 0.07, "isotope": "2H", "quadrupole_coupling_size_MHz": 0.244, "highest_NQR_line_MHz": 0.188}, "H3": {"Vzz_1e21_V_per_m2": 3.44, "asymmetry": 0.09, "isotope": "2H", "quadrupole_coupling_size_MHz": 0.238, "highest_NQR_line_MHz": 0.184}, "H4": {"Vzz_1e21_V_per_m2": 3.46, "asymmetry": 0.09, "isotope": "2H", "quadrupole_coupling_size_MHz": 0.239, "highest_NQR_line_MHz": 0.184}, "Br": {"Vzz_1e21_V_per_m2": -8.79, "asymmetry": 0.2, "Vzz_axis": "at 51° to the line to its nearest atom, an H", "isotope": "79Br", "quadrupole_coupling_size_MHz": 65.6, "highest_NQR_line_MHz": 33.0}}}, "ground_state": {"method": "r²SCAN+rVV10", "program": "dft", "energy_above_hull_meV_per_atom": 0, "magnetic_order": "none"}, "notes_on_the_results": {"notes": ["By Löwdin's projections, Br's p orbital along the axis of Vzz holds 1.95 electrons, and the two across it 1.90 each on average. These counts move charge from anions to cations, so they compare only between sites with like neighbours, and to about 0.03 electron. In our tests an imbalance of under 0.2 electron followed the gradient poorly."]}, "run_times": {"this_property": ["r²SCAN+rVV10 single point with electric field gradients (44 atoms, 80 k-points): 13 s on 16 vCPUs (AMD EPYC).", "r²SCAN+rVV10 single point (44 atoms, 80 k-points): 18 s on 16 vCPUs (AMD EPYC).", "Together these used 8.3 vCPU-minutes."]}}